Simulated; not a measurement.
{"material": "amorphous Al₅₄P₂₃Si₂₃ oxide", "family": "silicate glasses and oxynitrides", "design": {"base": "Al", "second": "Si", "second_percent": 23, "third": "P", "third_percent": 23, "fourth": null, "fourth_percent": 0, "nitrogen": 0}, "nominal_atomic_percent": {"Al": 18.98, "O": 64.85, "P": 8.08, "Si": 8.08}, "method": "One cell of this glass, which learned potentials quenched from the melt and DFT then relaxed. One cell's values scatter about the glass's. Springs kept the hot anions from pairing. So fast a quench leaves more disorder than a real glass has, and the composition may really crystallise or unmix. VASP then calculated the cells in r²SCAN+rVV10 at one k-point, without spin. A cell counts as relaxed if no force is over 0.15 eV/Å. A learned potential proposes how the ions follow a strain or a field, and directions in which it slides are pinned. That can leave one cell's modulus a fifth too high. The moduli are Voigt's averages, an upper bound. Neighbours are counted within 1.32 times the cation's usual distance to its three nearest anions, and their means are over the cations. The mean bond length averages each kind of bond's median. The formation energy is from the elements' crystals and molecules, whose runs had their own cutoff and k-meshes, with no correction. The electrons' responses are plain r²SCAN's. The spectrum is of independent electrons on a finer mesh, with the empty bands raised by HSE06's shift. Tauc's line is fitted where α is 30,000 to 200,000 per cm, and no gap is given where it ends well below the cells' lowest transitions. The index is at 633 nm, from ε∞ in a finite field, with that spectrum's dispersion.", "check_against_measurements": {"summary": "Against measurements on dense films and bulk glasses of oxides and oxynitrides, this method's mean error, and its root-mean-square error in a change, were: density 1% low and 5% (45 cases); Young's modulus 18% low and 21% (29 cases); index 1% high and 3% (34 cases); dielectric constant κ 3% low and 37% (76 cases); Tauc gap 13% low and 23% (31 cases, and 1 with no value). Over amorphous materials of all sorts, they were 1% high and 2% for 50 bond lengths, and 1% high and 13% for 53 coordination numbers. No formation energy or thermal conductivity was compared.", "properties": {"density": {"bar": "met", "least_change_taken_as_resolved": "12%"}, "Young's modulus": {"bar": "missed, with an error in a change of 21% (23% among films), against a bar of 11% and 64% for predicting no change", "least_change_taken_as_resolved": "26%"}, "refractive index": {"bar": "missed, with an error in a change of 4.1% among films, against a bar of 3.5% and 19% for predicting no change", "least_change_taken_as_resolved": "7%"}, "dielectric constant κ": {"bar": "missed, with an error in a change of 37% (45% among films), against a bar of 15% and 90% for predicting no change", "least_change_taken_as_resolved": "45%"}, "Tauc gap": {"bar": "missed, with an error in a change of 23%, against a bar of 9% and 39% for predicting no change", "least_change_taken_as_resolved": "26%"}, "mean bond length": {"bar": "missed, with an error in a change of 2.7% among films, against a bar of 2% and 22% for predicting no change", "least_change_taken_as_resolved": "4%"}, "mean coordination number": {"bar": "missed, with an error in a change of 13% (15% among films), against a bar of 10% and 69% for predicting no change", "least_change_taken_as_resolved": "17%"}}}, "atoms_in_the_cell": {"Al": 20, "O": 66, "P": 8, "Si": 8}, "density_g_per_cm3": 2.67, "youngs_modulus_gpa": 85.451, "mean_coordination": 4.194, "mean_bond_length_angstrom": 1.69, "formation_energy_ev_per_atom": -2.948, "static_dielectric_constant": 5.868, "refractive_index": 1.556, "tauc_gap_ev": 6.639, "bulk_modulus_gpa": 57.272, "shear_modulus_gpa": 34.144, "electronic_dielectric_constant": 2.393, "hse06_gap_between_levels_at_gamma_ev": 5.524, "failures": [], "structure_from_the_learned_potential": {"cubic_cell_side_angstrom": 10.872, "positions_angstrom": {"Al": [[5.525, 8.425, 0.024], [4.606, 4.644, 3.001], [1.198, 3.018, 7.355], [6.512, 0.879, 1.122], [1.93, 2.87, 3.789], [5.456, 6.094, 5.939], [1.279, 5.289, 9.702], [1.164, 8.29, 8.077], [9.032, 10.662, 2.216], [1.017, 0.948, 0.987], [6.858, 5.094, 8.632], [8.732, 5.369, 2.018], [3.818, 4.296, 8.329], [9.936, 7.061, 9.333], [10.778, 5.209, 4.435], [5.741, 10.361, 3.26], [8.674, 2.991, 5.406], [2.642, 4.893, 5.385], [9.151, 8.709, 6.735], [1.05, 10.0, 3.274]], "O": [[9.905, 1.798, 5.648], [1.534, 3.5, 5.651], [1.996, 4.326, 8.319], [7.954, 6.859, 9.041], [8.168, 2.924, 3.716], [6.195, 4.834, 10.226], [5.378, 8.674, 3.121], [0.684, 0.295, 4.626], [7.032, 5.455, 5.363], [5.273, 0.18, 4.767], [7.212, 8.815, 0.385], [2.992, 1.576, 4.233], [9.833, 4.192, 1.415], [9.801, 10.215, 6.194], [1.286, 6.087, 5.073], [5.78, 8.352, 9.139], [4.946, 6.082, 3.941], [5.19, 6.793, 0.54], [3.213, 10.844, 6.365], [2.63, 10.015, 2.595], [8.619, 0.778, 0.662], [10.487, 3.09, 7.929], [3.882, 0.212, 8.732], [9.029, 7.285, 5.749], [10.25, 5.22, 9.474], [1.081, 7.017, 9.335], [0.683, 4.27, 3.248], [4.084, 2.766, 9.191], [4.473, 4.575, 1.233], [3.859, 5.427, 9.75], [1.779, 9.923, 8.322], [5.774, 0.904, 10.449], [9.045, 0.432, 9.047], [6.056, 1.484, 8.033], [9.312, 5.953, 3.621], [3.113, 4.242, 3.807], [8.913, 2.796, 10.036], [9.048, 8.883, 2.052], [10.259, 8.15, 7.958], [6.146, 6.451, 7.653], [1.21, 2.428, 2.029], [7.152, 4.786, 2.414], [0.617, 8.526, 4.128], [4.154, 9.322, 0.425], [5.699, 3.955, 7.651], [9.638, 8.249, 10.598], [5.633, 3.324, 3.611], [10.854, 1.439, 10.569], [2.597, 0.576, 0.447], [3.909, 5.218, 6.551], [9.498, 4.605, 5.561], [4.612, 2.297, 6.185], [1.874, 8.023, 6.543], [1.898, 1.486, 7.781], [5.213, 7.798, 5.663], [0.037, 10.739, 1.998], [8.25, 4.341, 8.066], [4.861, 0.392, 1.978], [9.142, 0.139, 3.959], [7.217, 10.784, 2.433], [1.366, 4.624, 0.461], [7.16, 2.569, 6.134], [6.849, 2.521, 1.588], [7.502, 8.73, 7.389], [8.324, 6.692, 1.036], [3.05, 7.755, 4.15]], "P": [[2.649, 0.172, 7.808], [4.923, 5.398, 0.025], [6.864, 7.727, 8.307], [9.353, 1.261, 10.213], [6.964, 3.321, 2.852], [8.549, 8.187, 0.808], [10.1, 0.368, 5.104], [5.929, 2.561, 6.97]], "Si": [[0.52, 3.91, 1.618], [9.497, 3.829, 8.903], [4.665, 7.711, 4.156], [1.692, 7.738, 4.999], [3.537, 10.487, 1.334], [4.011, 0.972, 5.28], [4.895, 1.399, 9.257], [8.503, 5.948, 5.122]]}}, "structure_relaxed_by_dft": {"cubic_cell_side_angstrom": 10.876, "positions_angstrom": {"Al": [[5.539, 8.429, 0.031], [4.608, 4.647, 2.997], [1.2, 3.023, 7.348], [6.543, 0.876, 1.112], [1.933, 2.874, 3.782], [5.455, 6.091, 5.951], [1.267, 5.29, 9.697], [1.16, 8.295, 8.074], [9.035, 10.669, 2.212], [1.022, 0.95, 0.985], [6.868, 5.105, 8.637], [8.736, 5.362, 2.031], [3.82, 4.303, 8.334], [9.941, 7.06, 9.326], [10.785, 5.185, 4.451], [5.75, 10.366, 3.258], [8.665, 2.99, 5.426], [2.643, 4.894, 5.377], [9.147, 8.715, 6.741], [1.046, 10.012, 3.278]], "O": [[9.894, 1.791, 5.651], [1.522, 3.51, 5.646], [1.997, 4.33, 8.323], [7.959, 6.861, 9.036], [8.161, 2.938, 3.736], [6.212, 4.839, 10.237], [5.393, 8.677, 3.13], [0.673, 0.29, 4.633], [7.03, 5.453, 5.38], [5.286, 0.191, 4.763], [7.227, 8.805, 0.39], [2.986, 1.577, 4.237], [9.827, 4.182, 1.413], [9.789, 10.215, 6.184], [1.289, 6.085, 5.057], [5.792, 8.357, 9.152], [4.952, 6.083, 3.938], [5.197, 6.798, 0.537], [3.226, 10.851, 6.366], [2.625, 10.037, 2.596], [8.604, 0.77, 0.65], [10.498, 3.084, 7.942], [3.873, 0.218, 8.731], [9.03, 7.29, 5.755], [10.246, 5.22, 9.47], [1.077, 7.015, 9.326], [0.678, 4.262, 3.243], [4.084, 2.772, 9.196], [4.483, 4.58, 1.23], [3.881, 5.43, 9.753], [1.774, 9.935, 8.295], [5.774, 0.891, 10.456], [9.06, 0.416, 9.048], [6.051, 1.494, 8.043], [9.32, 5.934, 3.635], [3.115, 4.242, 3.801], [8.904, 2.782, 10.028], [9.065, 8.889, 2.045], [10.257, 8.161, 7.962], [6.142, 6.459, 7.662], [1.217, 2.426, 2.021], [7.151, 4.783, 2.414], [0.617, 8.526, 4.108], [4.17, 9.327, 0.441], [5.697, 3.965, 7.656], [9.643, 8.229, 10.606], [5.632, 3.328, 3.611], [10.842, 1.437, 10.586], [2.604, 0.58, 0.438], [3.905, 5.216, 6.549], [9.502, 4.599, 5.581], [4.611, 2.303, 6.191], [1.857, 8.021, 6.537], [1.904, 1.493, 7.763], [5.214, 7.796, 5.673], [0.035, 10.753, 1.998], [8.247, 4.335, 8.057], [4.871, 0.398, 1.979], [9.146, 0.147, 3.951], [7.225, 10.779, 2.431], [1.36, 4.629, 0.451], [7.149, 2.571, 6.144], [6.862, 2.511, 1.608], [7.497, 8.732, 7.39], [8.333, 6.695, 1.062], [3.056, 7.764, 4.156]], "P": [[2.649, 0.179, 7.8], [4.938, 5.402, 0.026], [6.862, 7.732, 8.31], [9.351, 1.253, 10.209], [6.964, 3.323, 2.86], [8.56, 8.18, 0.813], [10.093, 0.368, 5.104], [5.923, 2.571, 6.98]], "Si": [[0.517, 3.907, 1.612], [9.493, 3.824, 8.9], [4.672, 7.711, 4.164], [1.686, 7.736, 4.99], [3.544, 10.501, 1.338], [4.017, 0.979, 5.276], [4.889, 1.399, 9.27], [8.504, 5.946, 5.137]]}}, "run_times": ["melt and quench on the learned potential PET-MAD-S 1.6 (with VASP's single points, to correct its pressure), 6 runs (97 to 102 atoms): 7,301 to 9,218 s each on 4 vCPUs (AMD EPYC).", "r²SCAN+rVV10 relaxation in VASP, 6 runs (97 to 102 atoms): 238 to 411 s each on 16 vCPUs (AMD EPYC, Intel Xeon).", "r²SCAN response to a field in VASP, 4 runs (97 to 102 atoms): 539 to 1,636 s each on 16 vCPUs (AMD EPYC, Intel Xeon).", "r²SCAN+rVV10 force constants in VASP, 4 runs (97 to 102 atoms): 433 to 1,161 s each on 16 vCPUs (AMD EPYC, Intel Xeon).", "r²SCAN+rVV10 elastic constants in VASP, 6 runs (97 to 102 atoms): 563 to 1,877 s each on 16 vCPUs (AMD EPYC, Intel Xeon).", "HSE06 levels in VASP, 4 runs (97 to 102 atoms): 89 to 182 s each on 16 vCPUs (AMD EPYC, Intel Xeon).", "r²SCAN optical spectrum in VASP, 4 runs (97 to 102 atoms): 284 to 1,060 s each on 16 vCPUs (AMD EPYC, Intel Xeon).", "r²SCAN response to a field in VASP (again, by damped steps, as the Born charges had missed their sum rule), 2 runs (97 to 102 atoms): 2,778 to 3,059 s each on 16 vCPUs (AMD EPYC, Intel Xeon)."]}